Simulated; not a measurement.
{"formula": "NaSb5O8", "space_group": "P-1", "property": "effective masses", "method": {"name": "r²SCAN without spin–orbit coupling or phonons, as the bare bands' conductivity masses, averaged over each edge's carriers at 300 K", "program": "The DFT code and BoltzTraP2 26.3.1", "known_error": "In our tests against HSE06 with spin–orbit coupling, r²SCAN's mean masses were 8% off for the electrons of 12 semiconductors and 13% off for the holes of nine, which were mostly too light."}, "notes": ["A carrier's mass is the harmonic mean over directions.", "The distance to the next band is the least at one k-point, among the states within 0.1 eV of the edge.", "Coordinates of k are in the reciprocal axes of the conventional cell.", "The remaining notes are on the crystal's structure and ground state.", "The gap in r²SCAN is typically 20 to 30% too narrow, by our tests."], "structure": {"cell": {"a": 7.274, "b": 7.371, "c": 9.759, "alpha": 74.65, "beta": 73.89, "gamma": 86.58}, "sites": [["Na", "2i", 0.2447, 0.4378, 0.4645], ["Sb", "2i", 0.0369, 0.3949, 0.1645], ["Sb", "2i", 0.0366, 0.8184, 0.2261], ["Sb", "2i", 0.2425, 0.9401, 0.474], ["Sb", "2i", 0.3998, 0.2394, 0.8259], ["Sb", "2i", 0.4784, 0.6949, 0.8401], ["O", "2i", 0.0055, 0.8888, 0.4214], ["O", "2i", 0.041, 0.5485, 0.3167], ["O", "2i", 0.0529, 0.3618, 0.9383], ["O", "2i", 0.2525, 0.1912, 0.6986], ["O", "2i", 0.3091, 0.1898, 0.3365], ["O", "2i", 0.3217, 0.4537, 0.0749], ["O", "2i", 0.3541, 0.7986, 0.3143], ["O", "2i", 0.4387, 0.5142, 0.7337]], "relaxed_in": "r²SCAN", "starting_structure": "a measured one from the Crystallography Open Database"}, "values": {"electron_mass_mₑ": 1.8, "electron_masses_by_direction_mₑ": {"at 15° from [110]": 0.93, "at 19° from [1−1−1]": 2.2, "at 8° from [01−1]": 7.0}, "electron_density_of_states_mass_mₑ": 2.1, "effective_density_of_conduction_states_at_300_K_per_cm3": 7.4e+19, "conduction_bottom_at": "zone-boundary point k = (0, 0, 0.5)", "distance_to_the_next_conduction_band_eV": 0.18, "hole_mass_mₑ": 1.9, "hole_masses_by_direction_mₑ": {"at 11° from [110]": 1.3, "at 7° from [1−1−1]": 2.4, "at 10° from [1−11]": 2.7}, "hole_density_of_states_mass_mₑ": 1.9, "effective_density_of_valence_states_at_300_K_per_cm3": 6.4e+19, "valence_top_at": "Γ", "distance_to_the_next_valence_band_eV": 0.1}, "ground_state": {"method": "r²SCAN", "program": "dft", "energy_above_hull_meV_per_atom": 0, "magnetic_order": "none"}, "run_times": {"this_property": ["r²SCAN single point with band energies, 5 runs (28 atoms, 24 k-points): from 19 s (bands at 61 k-points) to 50 s (bands at 320 k-points) on 16 vCPUs (AMD EPYC), summing to 2.9 min.", "BoltzTraP2, band interpolation and Boltzmann transport (28 atoms, 6 bands, 586 irreducible k-points): 7 s on 4 vCPUs (AMD EPYC).", "Together these used 47 vCPU-minutes."]}}